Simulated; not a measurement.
{"formula": "Sr2CaWO6", "space_group": "P2_1/c", "property": "an insulator's quasiparticle gap, as photoemission measures it", "method": {"name": "G₀W₀, starting from the crystal as relaxed in r²SCAN", "program": "dft", "settings": {"start": "PBE"}, "as_run": ["G₀W₀ from PBE, by the DFT code, on the structure that r²SCAN relaxed in the DFT code, with the screening's full dependence on frequency and without spin–orbit coupling or phonons."], "by_quantity": ["band gap, least direct gap: G₀W₀ from PBE"], "in_general": "One step of many-body perturbation theory corrects a starting functional's band edges for screened exchange and correlation. Excitons, phonons and spin–orbit coupling, which usually lower absorption edges, are left out. Started from r²SCAN it averaged 0.1 eV above 24 simple solids' measured gaps, and started from HSE06 0.3, scattering by 0.2. From r²SCAN, shallow filled d levels left gaps too narrow, by 1.4 eV in CuCl and 0.5 in ZnO, probably partly because our basis is incomplete. The DFT code calculates the quasiparticle levels. Our own scripts extrapolate them in plane waves and k-points, interpolate the corrections onto the crystal's denser bands, and for heavy atoms may estimate spin–orbit coupling from its effect in r²SCAN.", "caveats": ["One step of GW depends on its start. From PBE it usually leaves gaps too narrow, most with shallow filled d levels, or where it more than doubles PBE's gap."]}, "notes": ["G₀W₀ from PBE, by the DFT code, on the structure that r²SCAN relaxed in the DFT code, with the screening's full dependence on frequency and without spin–orbit coupling or phonons."], "caution": "Some of these results are doubtful; see the notes after them.", "values": {"band_gap_by_G₀W₀_from_PBE_in_eV": 5.05, "least_direct_gap_by_G₀W₀_from_PBE_in_eV": 5.08, "excess_of_the_least_direct_gap_over_the_band_gap_by_G₀W₀_from_PBE_in_eV": 0.03}, "structure": {"cell": {"a": 5.759, "b": 5.876, "c": 10.026, "beta": 125.22}, "sites": [["Sr", "4e", 0.2391, 0.0426, 0.7485], ["Ca", "2a", 0, 0, 0], ["W", "2d", 0.5, 0, 0.5], ["O", "4e", 0.1918, 0.1874, 0.4602], ["O", "4e", 0.2691, 0.7325, 0.4524], ["O", "4e", 0.3557, 0.0271, 0.2733]], "relaxed_in": "r²SCAN", "starting_structure": "a measured one from the Crystallography Open Database"}, "notes_on_the_results": {"notes": ["Band gap by G₀W₀: 5.05 eV, indirect, from the zone-boundary point k = (0, 0.5, 0.5) to Γ. The least direct gap is 5.08 eV, at Γ. Other k-points, in another valley or along a flat band, lie so near an edge in energy that whether the gap is direct is too close to tell. Taken at face value, the valence band is about as high at a point near k = (0.03, 0.37, 0.17) as at the zone-boundary point k = (0, 0.5, 0.5). Here k is in the reciprocal axes of the conventional cell.", "In PBE, G₀W₀'s two edge states lie 3.24 eV apart. With bare exact exchange in place of PBE's exchange and correlation they would lie 13.7 eV apart, so screening takes back 8.6 eV. The quasiparticles' weights Z are 0.74 at the top and 0.80 at the bottom.", "Convergence: 24 k-points, with the screening and the empty bands cut off at 100 eV, give an unconverged 4.85 eV. Extrapolating the mesh, from 8 and 24 points, changes that by +0.01 eV. Extrapolating the basis, by runs with harder PAW files and cutoffs of up to 260 eV on a coarser mesh, and by a remainder that is fitted to higher cutoffs in small cells, changes it by +0.20 eV. An edge lies between the mesh's points, where the correction is interpolated. The numerical error is about ±0.07 eV, mostly from the basis.", "Spin–orbit coupling narrows r²SCAN's gap by 0.05 eV."], "on_the_method": {"caveats": ["An edge lies between the mesh's points, where the correction is interpolated. The numerical error is about ±0.07 eV, mostly from the basis."], "uncertainty_of_the_calculation": {"band gap": "0.07 eV"}}}, "run_times": {"this_calculation": ["G₀W₀@PBE quasiparticle energies with their ground state, 4 runs (20 atoms): from 38 s (2 k-points, 709 bands, 100 eV screening cutoff) to 3.6 min (2 k-points, 1,428 bands, 165 eV screening cutoff) on 4 vCPUs, summing to 9.3 min.", "G₀W₀@PBE quasiparticle energies with their ground state, 2 runs (20 atoms): 9.4 min (2 k-points, 2,733 bands, 260 eV screening cutoff) and 11 min (24 k-points, 709 bands, 100 eV screening cutoff) on 16 vCPUs (Intel Xeon).", "r²SCAN single point with band energies, 2 runs (20 atoms, 36 k-points): 8 s (bands at 1 k-point) and 9 s (bands at 8 k-points) on 4 vCPUs (AMD EPYC).", "r²SCAN+SOC single point with band energies (20 atoms, 36 k-points, with a search for the band edges over many further k-points): 18 s on 16 vCPUs (AMD EPYC).", "Together these used 6.0 vCPU-hours."]}}